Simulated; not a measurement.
{"formula": "Cu0.75Ag0.25GaSe2", "space_group": "I-42d", "property": "random alloy", "of": {"alloy": "Cu1-xAgxGaSe2", "x": 0.25}, "method": {"name": "r²SCAN on a special quasirandom cell of 96 atoms, at 0 K and without the entropy of mixing; the gap is HSE06's without spin–orbit coupling, self-consistent on one k-point, plus what a dense mesh adds in the end members, and with degenerate band edges averaged", "program": "The DFT code, and icet 4.0 for the arrangement", "known_error": "In our tests on 14 alloys of tetrahedral semiconductors, the gap (with spin–orbit coupling, where that was calculated) was on average 0.2 eV narrower than the measured one (mostly at low temperature); outside the nitrides the bowing was on average 0.1 eV off, and usually too small; and six alloys' interaction parameters lay on average 0.03 eV from those fitted to phase diagrams, usually above."}, "notes": ["The gap with spin–orbit coupling is HSE06's, less the 0.03 eV that the coupling takes from the end members' gaps in r²SCAN, in proportion.", "The distances are means over each shared site's 4 nearest atoms.", "The formation energy is relative to fcc Cu, fcc Ag, α-Ga and trigonal Se."], "values": {"band_gap_eV": 1.31, "band_gap_with_spin_orbit_eV": 1.28, "gap_type": "direct", "valence_top_at": "Γ", "conduction_bottom_at": "Γ", "bowing_at_this_x_eV": 0.28, "end_members_gaps_in_this_structure_eV": {"CuGaSe2": 1.35, "AgGaSe2": 1.4}, "mixing_energy_meV_per_atom": 7.2, "interaction_parameter_eV_per_shared_site": 0.154, "formation_energy_eV_per_atom": -0.559, "density_g_per_cm3": 5.57, "volume_Å3_per_atom": 22.55, "volume_above_vegards_law_percent": -0.1, "mean_nearest_neighbour_distances_Å": {"Cu–Se": 2.42, "Ag–Se": 2.61}}, "structure": {"cell": {"a": 5.692, "c": 11.137}, "sites": [[{"Cu": 0.75, "Ag": 0.25}, "4a", 0, 0, 0], ["Ga", "4b", 0, 0, 0.5], ["Se", "8d", 0.2553, 0.25, 0.125]], "relaxed_in": "r²SCAN", "starting_structure": "one between the relaxed CuGaSe2 and AgGaSe2, both begun in the structure of CuGaSe2, which is a measured one from the Crystallography Open Database"}, "ground_state": {"method": "r²SCAN", "program": "dft", "energy_above_hull_meV_per_atom": 7}, "notes_on_the_results": {"notes": ["The structure is the supercell's average, in CuGaSe2's symmetry, and the atoms lie up to 0.22 Å from its sites. A learned potential took the relaxation's first steps, and DFT finished it."]}, "run_times": {"this_property": ["r²SCAN single point, 3 runs (8 atoms): from 16 s (75 k-points, spin-polarised) to 24 s (256 k-points) on 4 vCPUs (Intel Xeon), summing to 56 s.", "r²SCAN relaxation (8 atoms, 5×5×5 k-mesh, 5 steps): 35 s on 4 vCPUs (Intel Xeon).", "r²SCAN single point with band energies, 2 runs (8 atoms, 147 k-points): 11 s (bands at 3 k-points) and 34 s (bands at 90 k-points) on 4 vCPUs.", "The learned potential PET-MAD, first guess at the structure, which DFT may not use (8 atoms): 12 s on 4 vCPUs (AMD EPYC).", "r²SCAN single point, 7 runs (8 atoms): from 9 s (6×6×6 k-mesh) to 13 s (96 k-points) on 4 vCPUs (AMD EPYC), summing to 77 s.", "r²SCAN relaxation, 2 runs (8 atoms): 14 s (5×5×5 k-mesh, 4 steps) and 14 s (75 k-points, 5 steps) on 4 vCPUs (AMD EPYC).", "r²SCAN relaxation (96 atoms, 2×2×2 k-mesh, 4 steps): 2.5 min on 16 vCPUs (AMD EPYC).", "r²SCAN single point with band energies, 4 runs (8 atoms): from 7 s (12 k-points, bands at 3 k-points) to 19 s (5×5×5 k-mesh, bands at 70 k-points) on 4 vCPUs (AMD EPYC), summing to 43 s.", "r²SCAN single point with band energies (96 atoms, 1 k-point, bands at 1 k-point): 33 s on 16 vCPUs (AMD EPYC).", "The learned potential PET-MAD, relaxations of the shaken end members, with the choice of their supercell (96 atoms): 58 s on 4 vCPUs (AMD EPYC).", "HSE06 single point with band energies, 4 runs (8 atoms, bands at 3 k-points): from 19 s (12 k-points) to 30 s (5×5×5 k-mesh) on 16 vCPUs (AMD EPYC), summing to 1.7 min.", "icet and the learned potential PET-MAD, search for a special quasirandom structure, and its relaxation to start DFT from (96 atoms): 49 s on 4 vCPUs (AMD EPYC).", "r²SCAN+SOC single point with band energies, 2 runs (8 atoms, 12 k-points, bands at 3 k-points): 18 s each on 4 vCPUs (AMD EPYC).", "HSE06 single point with unfolded bands (96 atoms, 1 k-point, bands at 1 k-point): 22 min on 32 vCPUs (AMD EPYC).", "Together these used 14 vCPU-hours.", "Its runs, timed or not, include those on its pure end members."]}}